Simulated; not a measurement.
{"formula": "Ce2SiO4Se", "space_group": "Pbcm", "property": "magnetic ordering temperature, exchange couplings and magnons", "method": {"name": "r²SCAN+U (U = 1 eV on Ce) fit to collinear orders' energies, with a classical Monte Carlo", "program": "The DFT code and UppASD 6.0.2", "known_error": "Our tests had too few crystals with such spins to give its error."}, "notes": ["These values belong to the calculated collinear order, which may well not be the real one, and another order would have others.", "The couplings are from the energies of collinear orders, with the relaxed crystal held. 37 runs were made, in cells of up to 64 atoms. The k-meshes have 8 to 16 points. The order's distortion, which is averaged out of the structure, is left out of these runs too. It lowers the calculated order, so the model can understate that order's stability and its ordering temperature.", "The Curie–Weiss temperature is much rougher than an ordering temperature, and can have the wrong sign where couplings compete.", "With the same couplings, quantum spins S would have mean-field and Curie–Weiss temperatures (S + 1)/S times as large as these classical ones.", "With a U the couplings and magnons may still be too strong. Classical spins order too low, which can hide that in the temperature.", "An element's sites are numbered as they come in the structure.", "The remaining notes are on the crystal's structure and ground state.", "In our tests on UO₂, CeO₂ and CeF₃, the gap in r²SCAN+U was about 1 to 3 eV too narrow (against the measured gaps in Chen and Kaltsoyannis, J. Phys. Chem. C 126, 11426, 2022; Lukens et al., Chemical Science, 2023; and Itoh et al., Journal of Luminescence, 2009).", "r²SCAN+U can choose the wrong magnetic order, or give one to a crystal that really has none."], "caution": "Some of these results are doubtful; see the notes after them.", "values": {"curie_temperature_K": null}, "structure": {"cell": {"a": 6.251, "b": 7.281, "c": 11.154}, "sites": [["Ce", "4c", 0.106, 0.25, 0], ["Ce", "4d", 0.3741, 0.5357, 0.25], ["Si", "4c", 0.611, 0.25, 0], ["O", "8e", 0.2329, 0.5775, 0.0325], ["O", "8e", 0.4515, 0.2324, 0.6162], ["Se", "4d", 0.0797, 0.8956, 0.25]], "relaxed_in": "r²SCAN+U (U = 1 eV on Ce)", "starting_structure": "a measured one from the Crystallography Open Database"}, "ground_state": {"method": "r²SCAN+U", "program": "dft", "energy_above_hull_meV_per_atom": 0, "magnetic_order": "ferromagnetic", "kind_of_order_is_decided_in_this_method": false}, "notes_on_the_results": {"notes": ["The fit is too poor for any of the figures below to be given as a value. Such a misfit comes from couplings of more than two spins, from orbitals that are filled differently in different orders, or from longer couplings than could be fitted.", "They are fitted to E = −Σ J e·e over pairs of unit vectors, so a positive J favours parallel spins. There are 7 couplings, out to 5.7 Å, which take in those of longer bonds. Of the couplings, 3 are too small to tell from none, and taken as none. The fit misses the energies by 0.03 meV per spin, where those energies span 0.39 meV per spin. The spins are Ce1 1.0 and Ce2 1.0 μB, by the orders' net moments. Spin–orbit coupling is left out, and the functional describes the f moments of Ce badly, so what follows may be far from the truth.", "The chief couplings in meV, each with the first atom's number of such neighbours: Ce1–Ce2 +0.09 (2 at 3.86 Å); Ce1–Ce1 −0.03 (2 at 3.87 Å), +0.03 (2 at 5.58 Å); Ce2–Ce2 +0.13 (2 at 3.97 Å).", "All of one atom's couplings add up to: Ce1 +0.18, Ce2 +0.44 meV.", "Cooled in UppASD, the model ends in another collinear order, 0.03 meV per spin below this order. That gain is 15.1% of the cooled state's energy. In that state the Ce1–Ce1 pairs at 3.87 Å that are parallel in this order have a mean cosine of −1.00. The gain is under twice what the fit misses its own energies by, so it doesn't show which state is really lower.", "In a classical Monte Carlo (UppASD) the cooled state orders at 0.85 K, against 1.5 K in mean field. That state isn't the collinear order that was calculated. The Curie–Weiss temperature is +1.2 K for these classical spins.", "The remaining notes are on the crystal's structure and ground state.", "The magnetic order is undecided, since the lowest states are too close to rank with confidence.", "An order of the f orbitals shifts atoms by up to 0.06 Å, which is averaged out in the structure that is given."]}, "run_times": {"this_property": ["r²SCAN+U single point, 6 runs (32 atoms, 16 k-points, spin-polarised): 6.6 to 8.8 min each on 4 vCPUs (AMD EPYC), summing to 49 min.", "r²SCAN+U single point, 31 runs (spin-polarised): from 2.4 min (32 atoms, 16 k-points) to 8.4 min (64 atoms, 8 k-points) on 16 vCPUs (AMD EPYC), summing to 2.5 h.", "UppASD, classical Heisenberg Monte Carlo temperature scan with the model's ground state (8 spins and 20 couplings per cell, supercells of some thousands of spins): 34 s on 16 vCPUs (AMD EPYC).", "Together these used 44 vCPU-hours."]}}